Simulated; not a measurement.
{"formula": "PrCo2Si2", "space_group": "I4/mmm", "property": "relaxed structure and formation energy", "method": {"name": "r²SCAN", "program": "our DFT code", "known_error": "On magnetic metals in our tests, it missed measured formation enthalpies by 0.08 eV per atom and volumes by 2% on average. Its competing phases and elements may have used one too. Put on one zero, their energies agreed within 0.13 meV per atom in nine of ten, but about one magnetic run in fifty ended in another state."}, "notes": ["A learned potential took the relaxation's first steps, and DFT finished it. No distortion of lower symmetry was looked for, except any that an order of spins or orbitals brings, so the crystal may be unstable against one.", "The hull is built from a list of measured and predicted phases of these elements, in the same method. Most of those were relaxed by a learned potential and then loosely by DFT, which in a few left the potential's cell as it was.", "The states at the Fermi level are averaged over about 0.1 eV.", "The formation energy is relative to double hcp Pr, ferromagnetic fcc Co (lower in r²SCAN than its usual form) and diamond Si.", "Our list of phases has no other structure of this formula, so none was compared.", "Pr is calculated as trivalent, with its 4f electrons held in the core, so their moment and levels are left out. Its PAW file is pslibrary's, regenerated with an added f projector that was set by agreement with VASP.", "Holding 4f in the core leaves false steps in formation energy from one lanthanide to the next. The energy above the hull mostly cancels these steps. r²SCAN puts the magnetic metals Cr, Fe and Co too low in energy beside many of their compounds, so one that has been made can seem unstable, most of all where that element is among its competing phases. In our tests, the formation energies of CoSb, Co₂P, Zr₂Co, HfCo₂, FeGe, FeSi and Cr₃Si lay about 0.1 to 0.2 eV per atom above measured ones, but those of Pt's alloys with Cr or Fe (CrPt₃, FePt, FePt₃ and Fe₃Pt) lay about as far below. A frozen 4f shell overstates the lanthanides' contraction. In our r²SCAN tests against measured cells, insulators' volumes were typically 2% too large with Pr or Nd and 1 to 2% too small with Dy to Tm, against 0.5% too large with Y, La or Lu.", "r²SCAN can give a metal moments that are too large, or that the real one lacks, and can choose the wrong order."], "caution": "Some of these results are doubtful; see the notes after them.", "structure": {"cell": {"a": 3.993, "c": 9.862}, "sites": [["Pr", "2a", 0, 0, 0], ["Co", "4d", 0, 0.5, 0.25], ["Si", "4e", 0, 0, 0.3621]], "relaxed_in": "r²SCAN", "before_relaxation": {"source": "a calculated one from the Materials Project", "space_group": "I4/mmm", "cell": {"a": 3.938, "c": 10.027}, "sites": [["Pr", "2a", 0, 0, 0], ["Co", "4d", 0, 0.5, 0.25], ["Si", "4e", 0, 0, 0.363]]}}, "values": {"formation_energy_eV_per_atom": -0.668, "energy_above_hull_meV_per_atom": 0, "band_gap_eV": 0.0, "states_at_fermi_level_per_eV_per_atom": 0.5, "unenhanced_sommerfeld_coefficient_mJ_per_K2_per_mol_of_atoms": 1.17, "density_g_per_cm3": 6.65, "volume_Å3_per_atom": 15.72, "magnetic_order_without_4f_moments": "antiferromagnetic", "kind_of_order_is_decided_in_this_method": true, "net_moment_without_4f_moments_μB_per_formula_unit": 0.0, "dimensions_of_bonding": 3, "is_polar": false, "nearest_neighbours_Å": {"Co–Si": 2.28, "Pr–Si": 3.13}, "neighbours": {"Pr": "8 Si at 3.13 Å and 8 Co at 3.17 Å [2 more Si at 3.57 Å]", "Co": "4 Si at 2.28 Å, 4 Co at 2.82 Å and 4 Pr at 3.17 Å", "Si": "4 Co at 2.28 Å, 1 Si at 2.72 Å and 4 Pr at 3.13 Å [1 more Pr at 3.57 Å]"}, "shortest_distances_of_other_pairs_Å": {"Pr–Pr": 3.99}, "lowest_mixture_of_other_formulas": [{"formula": "PrCo3Si2", "space_group": "Imma", "share_of_atoms": 0.6, "formation_energy_eV_per_atom": -0.506, "structure_is_by_analogy": true}, {"formula": "PrCoSi2", "space_group": "R-3m", "share_of_atoms": 0.4, "formation_energy_eV_per_atom": -0.703, "structure_is_from": "Alexandria"}], "energy_above_that_mixture_meV_per_atom": -83}, "measured": ["The measured magnetic order of its Pr atoms is antiferromagnetic, k = (0, 0, 1), at low temperature (quoted by Mufti et al., arXiv:1607.01093, 2016). The calculation holds the 4f electrons of Pr in the core, and so leaves out their moments.", "The measured ordered moment of its Pr atoms is 3.19 μB, at 4.2 K, by neutron diffraction, on a powder (Leciejewicz et al., Solid State Communications, 1983). The calculation holds the 4f electrons of Pr in the core, and so leaves out their moments.", "The measured Néel temperature of its Pr atoms is 29.7 K, from the specific heat (quoted by Szytuła, Materials Science-Poland, 2007). The calculation holds the 4f electrons of Pr in the core, and so leaves out their moments.", "The measured direction of the moments of its Pr atoms is along c (quoted by Mufti et al., arXiv:1607.01093, 2016). The calculation holds the 4f electrons of Pr in the core, and so leaves out their moments.", "A real order can be non-collinear, or repeat over a longer distance than any of the few arrangements that are calculated.", "An ordered moment that is measured by neutrons includes the orbital part, and in an antiferromagnet is lowered by zero-point fluctuations of the spins, while a calculated one is the spin within a sphere."], "notes_on_the_results": {"notes": ["The relaxed crystal is itself among the listed phases, one from the Materials Project, and the Materials Project or the COD lists a sample in its space group.", "In its magnetic order, a distortion strains the crystal by up to 1.1%, which is averaged out in the structure that is given."]}, "run_times": {"relaxation_and_ground_state": ["The learned potential PET-OMat, first guess at the structure, which DFT may not use (5 atoms): 8 s on 4 vCPUs (AMD EPYC).", "Our DFT code, r²SCAN single point, 20 runs: from 5 s (5 atoms, 400 k-points, light settings) to 25 s (10 atoms, 196 k-points, spin-polarised, light settings) on 4 vCPUs (AMD EPYC), summing to 3.5 min.", "Our DFT code, r²SCAN single point, 6 runs (spin-polarised): from 12 s (20 atoms, 100 k-points, light settings) to 39 s (20 atoms, 400 k-points) on 16 vCPUs (AMD EPYC), summing to 1.8 min.", "Our DFT code, r²SCAN relaxation, 2 runs (5 atoms, 512 k-points, 5 steps): 7 s and 16 s (spin-polarised) on 4 vCPUs (AMD EPYC).", "Our DFT code, r²SCAN relaxation, 8 runs (spin-polarised): from 13 s (10 atoms, 240 k-points, 5 steps) to 2.1 min (20 atoms, 400 k-points, 4 steps) on 16 vCPUs, summing to 4.9 min.", "Our DFT code, r²SCAN single point, 2 runs (spin-polarised, light settings): 19 s (10 atoms, 196 k-points) and 69 s (5 atoms, 400 k-points) on 4 vCPUs (AMD EPYC).", "Our DFT code, r²SCAN single point with band energies (10 atoms, 560 k-points, bands at 252 k-points, spin-polarised): 22 s on 16 vCPUs (AMD EPYC).", "Together these used 2.2 vCPU-hours."]}}